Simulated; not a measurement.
{"formula": "NiRhPt2", "space_group": "I4/mmm", "property": "magnetocrystalline anisotropy and orbital moments", "method": {"name": "r²SCAN with spin–orbit coupling, in the projected form, by second variation, summed by tetrahedra", "program": "dft", "known_error": "On 20 ferromagnetic metals in our tests, given their measured structures and orders, it had the measured easy direction for 16 and the anisotropy constant within a factor of two for 10, but another order can reverse its sign. r²SCAN has no unique form for spins that can tilt. On 60 random magnets with small cells, in the DFT code but with smearing, older PAW data and coarser k-meshes, the spin–orbit part in its multicollinear form, which we trust less, differed from the projected form's by a median of 21%, and had the other sign for 6. In the projected form, second variation came within 10% of self-consistent runs for 56 of the 58 of those that had both."}, "notes": ["The anisotropy field is 2K/M, the magnetic hardness is √(K/μ₀M²), and the bound on the energy product is for a coercivity as large as that field.", "With so heavy an element, second variation can be a third off a self-consistent result.", "The anisotropy is for 0 K, and includes the dipolar energy. We haven't tested the orbital moments against measurements.", "The remaining notes are on the crystal's structure and ground state.", "The magnetic orders were compared without spin–orbit coupling, which is strong on Rh, and can change which is lowest.", "r²SCAN can give a metal moments that are too large, or that the real one lacks, and can choose the wrong order."], "structure": {"cell": {"a": 3.813, "c": 7.669}, "sites": [["Ni", "2a", 0, 0, 0], ["Rh", "2b", 0, 0, 0.5], ["Pt", "4d", 0, 0.5, 0.25]], "relaxed_in": "r²SCAN", "starting_structure": "a calculated one from the Alexandria database"}, "values": {"anisotropy_constant_MJ_per_m3": 7.39, "anisotropy_energy_meV_per_magnetic_atom": 1.3, "easy_axis": "c", "direction_is_clear_of_the_k_point_error": true, "anisotropy_field_T": 35, "magnetic_hardness_parameter": 5.72, "bound_on_the_energy_product_kJ_per_m3": 57, "spin_magnetisation_T": 0.53, "orbital_moments_μB": {"spins along c": {"Ni": 0.045, "Rh": 0.045, "Pt": 0.072}, "spins along a": {"Ni": 0.016, "Rh": 0.044, "Pt": 0.083}}}, "ground_state": {"method": "r²SCAN", "program": "dft", "energy_above_hull_meV_per_atom": 24, "magnetic_order": "ferromagnetic"}, "notes_on_the_results": {"notes": ["Spin–orbit coupling is added to the collinear state by second variation. In r²SCAN the spin moments within atomic spheres are Ni 0.99, Rh 0.94, Pt 0.38 μB. The magnetic atoms are taken to be those of Ni and Rh.", "The easy axis is c. Spins at right angles to it, along a, cost 1.29 meV per magnetic atom more, so K = 7.39 MJ/m³, to within about 0.56 from the k-points and how they are summed.", "In meV per magnetic atom, the energy along a less that along c is made of +1.09 from spin–orbit coupling in second variation with smearing, +0.19 from removing the smearing and +0.00 from the dipolar fields between the atoms (without a sample's shape). Half the change in each element's spin–orbit energy is Ni +0.23, Rh −0.38, Pt +1.21. That splits what two elements cause together equally between them, and would add up to the first part if second order were exact.", "Orbital moments are means over a site's atoms, projected on orthogonalised (Löwdin) atomic orbitals, in second variation, and positive where parallel to the atom's spin.", "The dipolar part is summed over the spin density of the run without spin–orbit coupling. It leaves out each atom's field on itself, taking an atom to be all the points that lie nearest to it.", "In its projected form, r²SCAN sees the spin density only along the direction that is being tested, so a tilt of the spins away from that direction has no exchange field.", "The finest k-mesh has 23,328 points. The directions' energies are summed on it by tetrahedra, which have no smearing but converge more slowly with the k-mesh. The density, the spin and orbital moments and the elements' shares have a Gaussian smearing of 0.1 eV. The PAW data and the cutoff, of 627 eV, are the defaults of the DFT code."]}, "run_times": {"this_property": ["r²SCAN single point (4 atoms, 864 k-points, spin-polarised): 15 s on 4 vCPUs (Intel Xeon).", "NumPy and SciPy, dipolar sum over the spin density: 1 s on 4 vCPUs (Intel Xeon).", "r²SCAN single point with force-theorem magnetic anisotropy, continued from the converged state, 2 runs (4 atoms, 864 k-points, spin-polarised): 1.8 min (6,912-point k-mesh for the non-self-consistent bands) and 3.5 min (23,328-point k-mesh for the non-self-consistent bands) on 4 vCPUs (Intel Xeon).", "Together these used 22 vCPU-minutes."]}}